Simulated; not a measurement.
{"title": "HBr splitting its H–Br bond, from starts over Al and O, on bare α-Al₂O₃(1-102)", "sort": "an etchant's dissociation", "process": "chemical etching, by neutral molecules or atoms in a vacuum, with no ions, light or solvent", "equation": "the surface + HBr(g) → Br (on 1 Al) + H (on 1 O)", "notation": "A star marks an atom that is bound to the rest of the solid, a dot a dangling bond, and (g) one molecule or atom in the gas.", "surface": "bare α-Al₂O₃(1-102).", "molecules": ["HBr, hydrogen bromide"], "series": [{"series": "A molecule parts over two of the surface's atoms (the proton's relay: none; the surface: bare α-Al₂O₃(1-102); the atoms to which its halves are drawn: Al and O)", "what_changes": "the etchant", "here": "HBr"}, {"series": "A molecule parts over two of the surface's atoms (the etchant: HBr; the proton's relay: none; the atoms to which its halves are drawn: a cation and O)", "what_changes": "the surface and its site", "here": "bare α-Al₂O₃(1-102); Al and O"}, {"series": "A molecule parts over two of the surface's atoms (the etchant: HBr; the proton's relay: none; the surface: bare α-Al₂O₃(1-102); the atoms to which its halves are drawn: Al and O; the earlier steps' gas: HBr)", "what_changes": "the number of earlier steps on that atom", "here": "0"}], "method": {"slab": "The slab was cut from the bulk crystal, with 3 layers of five planes, of which the lowest is held. Its back is bare and relaxed. For this record DFT relaxed all but the 50 held atoms of the slab's 150 (Al₆₀O₉₀), in a periodic cell of 10.80 by 11.29 Å at 87° (1.22 nm²) that is 25 Å high. The cell's sides and the held atoms' places were set beforehand, with our DFT code, another plane-wave PAW code.", "dft": "Plane-wave PAW DFT in VASP 6.6.1, with a cutoff of 500 eV, the Γ point alone, Gaussian smearing of 0.01 eV and a dipole correction. Each gas is one molecule in a box, at the same cutoff. The PAW datasets are VASP's Al, Br_GW, H_GW and O_GW_new, whose projectors are applied in real space on slabs. Structures were converged on r²SCAN+rVV10's own forces, to 0.03 eV/Å unless a doubt says otherwise, by our optimiser, in which a learned potential only chooses the next point. Each energy is then a single point from a fresh start, with its total moment held at a whole number. Where a closed shell on a slab had orbitals that polarise easily, or a narrow gap, a start with opposed moments was tried too, and a triplet if that won, if the gap was narrow or, in r²SCAN+rVV10, if one atom had filled and empty levels close together. A molecule with a small gap was tried at other total moments. Other methods began from r²SCAN+rVV10's moments, and on a slab kept an open shell's total. The lowest state is given, and that search can miss a lower one. The values in HSE06-D3(BJ), rev-vdW-DF2 and RPBE are such single points on r²SCAN+rVV10's structures, and not those methods' own minima or saddles. RPBE has no dispersion term, so can put a state that dispersion binds, as it does a large adsorbed molecule, far too high. Short launches in RPBE start each run, seed its spins, and print the charges of r²SCAN+rVV10's orbitals, which they then hold still. Their energies and forces, of which VASP can warn, aren't used. HSE06's exact exchange is on VASP's coarser grid (PRECFOCK = Fast), which by an estimate puts about 1% of such cases off by 0.02 to 0.05 eV, or over 10% of a small value.", "search": "Paths were searched with the potential PET-MAD (PET-MAD-S 1.6, learned from r²SCAN without spin), with D3(BJ) added. From 4 choices of reacting atoms it relaxed 80 poses with the bonds half made, tried to climb from 4 of them to saddles, and drove the bonds from 10 other starts, and found 10 paths, repeats included. The choices were of these sorts: over two bonded atoms; over two atoms that aren't bonded. One of the lowest paths was then tried in DFT. A lower path, or another reaction altogether, may exist. Any barrier between the gas and the path's start wasn't searched for in DFT. Beside those counts, a second search from 24 new starts, with another learned potential, offered DFT one further path.", "zero_point_terms": "They are harmonic, from the vibrations of 10 atoms at and around the reacting bonds, with all the others held. DFT's are from central differences of 0.03 Å, which soften the turning of an X–H, so that a free H₂'s or HF's reads up to about 200i cm⁻¹. "}, "known_errors": ["This sort of step hasn't been checked against measurements. Where 17 saddles from the same search were set against experiments, mostly for small molecules on silicon and metals, r²SCAN+rVV10's energy from the gas was off by 0.38 eV on average (70% of their mean size), and too low in 16. These checks, and any counts of repeated searches, are from calculations in our DFT code, another code. The quickest 26 of 28 steps that were searched afresh in both codes had the same sort of outcome, though in one a search found only a part of the path. Their r²SCAN+rVV10 barriers and other energies differed by a mean 0.018 eV (under 2%), and by at most 0.05 eV but for two reaction energies (0.13 and 0.28 eV), whose searches probably found different products. The other 2 weren't compared.", "In a random 44 steps with a whole barrier, a harder search from another seed moved that by a mean 0.04 eV (3%), and lowered no highest saddle by over 0.05 eV, but in two it found only a barrier 0.3 or 0.5 eV (5 or 48%) higher. Of eight with a partial or stray path, it lowered one by 1.05 eV (75% of those barriers' mean). Of 11 with no barrier, it gave a saddle in one. ", "Energies are electronic ones, extrapolated to no smearing, with no zero-point, thermal or entropy terms and no spin–orbit coupling. They hold for this slab and coverage, and the slab's size wasn't varied for this case."], "reacting_bonds": {"mechanism_searched": "The molecule's Br is drawn towards Al, but may end elsewhere. Its H is drawn towards O, but may end elsewhere.", "site_and_mechanism": "over two bonded atoms", "bonds_to_break": ["Br151–H152"], "pairs_that_the_search_drew_together": ["Al131–Br151", "O146–H152"]}, "outcome": "No barrier was found along this path. DFT followed it downhill to the reacted state. It starts 0.27 eV below the reactants apart, with the gas's nearest atom 2.3 Å from one of the surface's.", "values": [{"quantity": "barrier from the path's start to its end", "definition": "No saddle was found, in r²SCAN+rVV10. The other methods didn't test that.", "eV": {"r²SCAN+rVV10": 0.0}}, {"quantity": "reaction energy", "definition": "The energy of the path's end less that of the reactants apart. It's negative where the step releases energy. The product is the minimum in which this path ends, and may not be the lowest.", "eV": {"r²SCAN+rVV10": -2.05, "HSE06-D3(BJ)": -2.14, "rev-vdW-DF2": -1.9, "RPBE": -1.42}, "agreement": "The slab's 3 methods with dispersion agree on the sign, and span 0.24 eV, or 12% of r²SCAN+rVV10's value. RPBE, without dispersion, has the same sign as r²SCAN+rVV10.", "zero_point_term_to_add_eV": {"r²SCAN+rVV10": 0.16}}], "notes": ["A separate search over sites and conformers found no product of this equation alone that lies more than 0.05 eV below this path's."], "states": {"about": "All of these are r²SCAN+rVV10's, unless a key names another method. An atom's number is its place in the cell, and a bonded neighbour is any atom within about 1.3 times the sum of the covalent radii, which at a saddle can be a mere contact. Energies count from the surface before the step, with any arriving gas far away. Stiff vibrations are the harmonic ones above 1300 cm⁻¹, of the atoms around the reacting bonds alone. A slab's gap and edges are those of the whole thin slab at its k-points, surface states and underside included, so they aren't the material's own. Where a molecule has no bound empty level, its LUMO is a state of its box. The dipole is the whole cell's, and is positive where its positive end is on top. Bader's charges are from VASP's smooth valence density, in basins that critic2 found, and in tests lay up to 0.23 e from those of our DFT code (about 6% of Si's, and 10% of H's). ", "in_order": [{"state": "the surface before the step", "is": "a minimum", "bonded_neighbours_Å": {"Al131": "O141 1.77, O146 1.83, O101 1.87, O121 1.89, O126 1.98", "O146": "Al140 1.77, Al131 1.83, Al116 1.93"}, "bader_charges_e": {"Al131": 2.5, "O146": -1.65}, "gap_eV": {"r²SCAN+rVV10": 4.76, "HSE06-D3(BJ)": 5.74}, "band_edges_from_the_vacuum_eV": {"r²SCAN+rVV10": {"highest_filled": -6.57, "lowest_empty": -1.81}, "HSE06-D3(BJ)": {"highest_filled": -7.38, "lowest_empty": -1.64}}, "dipole_e_Å": -0.01}, {"state": "the arriving gas", "is": "a molecule of HBr", "lengths_Å": {"Br151–H152": 1.42}, "stiff_vibrations_per_cm": [2650], "bonded_neighbours_Å": {"Br151": "H152 1.42", "H152": "Br151 1.42"}, "bader_charges_e": {"Br151": -0.13, "H152": 0.13}, "homo_lumo_gap_eV": {"r²SCAN+rVV10": 6.77, "HSE06-D3(BJ)": 7.31}}, {"state": "the path's start", "is": "no minimum, but the point from which DFT's free relaxation began, as the potential's search placed it", "energy_eV": -0.27, "lengths_Å": {"Br151–H152": 1.43, "Al131–Br151": 4.17, "O146–H152": 2.34}}, {"state": "the path's end", "is": "a minimum", "energy_eV": -2.05, "lengths_Å": {"Br151–H152": 2.15, "Al131–Br151": 3.84, "O146–H152": 1.0}, "stiff_vibrations_per_cm": [3139], "bonded_neighbours_Å": {"Al131": "O141 1.77, O121 1.84, O101 1.85, O126 1.92, O146 1.97", "O146": "H152 1.00, Al140 1.85, Al131 1.97, Al116 2.15", "Br151": "Al137 2.41", "H152": "O146 1.00"}, "bader_charges_e": {"Al131": 2.5, "O146": -1.54, "Br151": -0.77, "H152": 0.64, "sum over the atoms from the gas": -0.13}, "gap_eV": {"r²SCAN+rVV10": 4.66, "HSE06-D3(BJ)": 5.43}, "dipole_e_Å": -0.37, "other_bonds_since_the_reactants": "Al137–Br151 formed"}]}, "structures": {"about": "Positions in Å of the reacting groups and the atoms that hold them, with the vacuum along +z. The minima and saddles are r²SCAN+rVV10's. The slab is periodic in its plane, so two bonded atoms may be printed a cell apart.", "the path's start": "O101 2.36 0.93 12.87; Al116 2.17 -1.01 13.31; O121 4.72 1.79 14.08; O126 3.95 -0.71 14.08; Al131 3.08 1.00 14.60; Al137 4.19 -2.51 14.59; Al140 0.00 -0.26 14.58; O141 2.20 2.48 14.99; O146 1.72 -0.17 15.03; Br151 2.60 0.05 18.63; H152 1.98 -0.11 17.35", "the path's end": "O101 2.34 0.90 12.89; Al116 2.21 -1.07 13.24; O121 4.74 1.81 14.04; O126 3.91 -0.67 14.08; Al131 3.15 1.03 14.55; Al137 4.14 -2.49 14.92; Al140 -0.09 -0.26 14.54; O141 2.21 2.47 14.98; O146 1.67 -0.14 15.11; Br151 3.32 -1.84 17.09; H152 1.95 -0.76 15.83"}, "run_times": ["search for the step's paths with the learned potential PET-MAD and D3(BJ) (152 atoms): 1,570 s on 16 vCPUs (Intel Xeon).", "starts for a second search with the learned potential PET-MAD and D3(BJ) (152 atoms): 378 s on 8 vCPUs (AMD EPYC).", "searches for saddles and their ends with a learned potential, and not DFT (152 atoms): 7 s on one shared H100.", "single points on a second search's paths with the learned potential PET-MAD and D3(BJ) (152 atoms): 88 s on 4 vCPUs (AMD EPYC).", "r²SCAN+rVV10 relaxation in VASP, with the learned potential PET-MAD choosing the steps, 4 runs (150 to 152 atoms): 277 to 457 s each on 32 vCPUs (AMD EPYC, Intel Xeon).", "r²SCAN+rVV10 single point in VASP, after a rough start in RPBE, 6 runs (150 to 152 atoms): 217 to 453 s each on 32 vCPUs (AMD EPYC, Intel Xeon).", "r²SCAN+rVV10 relaxation of a molecule in VASP, with the learned potential PET-MAD choosing the steps (2 atoms): 61 s on 8 vCPUs (AMD EPYC).", "r²SCAN+rVV10 single point of a molecule in VASP, after a rough start in RPBE (2 atoms): 95 s on 8 vCPUs (AMD EPYC).", "r²SCAN+rVV10 search for saddles and their ends in VASP, with the learned potential PET-MAD choosing the steps (152 atoms): 1,725 s on 32 vCPUs (AMD EPYC).", "search for the lowest product with the learned potential PET-MAD and D3(BJ) (152 atoms): 420 s on 16 vCPUs (AMD EPYC).", "rev-vdW-DF2 single point of a molecule in VASP, after a rough start in RPBE (2 atoms): 32 s on 8 vCPUs (AMD EPYC).", "RPBE single point of a molecule in VASP, after a rough start in RPBE (2 atoms): 15 s on 8 vCPUs (AMD EPYC).", "HSE06-D3(BJ) single point of a molecule in VASP, after a rough start in RPBE (2 atoms): 23 s on 8 vCPUs (AMD EPYC).", "rev-vdW-DF2 single point in VASP, after a rough start in RPBE, 2 runs (150 to 152 atoms): 195 to 211 s each on 16 vCPUs (AMD EPYC).", "RPBE single point in VASP, after a rough start in RPBE, 2 runs (150 to 152 atoms): 179 to 208 s each on 16 vCPUs (AMD EPYC).", "HSE06-D3(BJ) single point in VASP, after a rough start in RPBE, 2 runs (150 to 152 atoms): 417 to 812 s each on 32 vCPUs (AMD EPYC).", "r²SCAN+rVV10 force constants by finite differences in VASP, 2 runs (150 to 152 atoms): 3,379 to 5,945 s each on 32 vCPUs (AMD EPYC).", "r²SCAN+rVV10 force constants by finite differences in VASP (2 atoms): 238 s on 8 vCPUs (AMD EPYC)."]}